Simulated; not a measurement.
{"formula": "Ba2MgO3", "space_group": "C2/c", "property": "surface energy and band edges", "of": {"face": "(0 1 0)", "termination": "2 Ba, with 2 O at 0.43 Å beneath it as cut"}, "method": {"name": "r²SCAN on a slab, with HSE06 for the band edges that are marked so", "program": "dft", "known_error": "In our tests on ten faces, ionisation energies were on average 0.4 eV off in HSE06 and 0.8 in r²SCAN, and up to 1.1 and 1.7 too low (MgO), and seven faces' affinities 0.3 and 0.4 eV off on average, and up to 0.9 and 1.2; the surface energy is untested."}, "notes": ["The band edges are the crystal's own, and leave out the face's states in the gap.", "The cut breaks 16.1 Ba–O (2.67 to 2.99 Å) bonds per nm², for the two new faces together.", "The slab is bare and stoichiometric. A learned potential (PET-OMat) chose its cut and starting positions, from which r²SCAN relaxed it, with its middle held. A reconstruction may have been missed.", "The remaining notes are on the crystal's structure and ground state.", "The gap in r²SCAN is typically 20 to 30% too narrow, by our tests."], "structure": {"cell": {"a": 5.905, "b": 11.415, "c": 12.616, "beta": 93}, "sites": [["Ba", "8f", 0.2358, 0.2054, 0.3496], ["Ba", "8f", 0.2417, 0.1064, 0.9247], ["Mg", "8f", 0.2342, 0.4992, 0.8342], ["O", "4e", 0, 0.002, 0.25], ["O", "4e", 0, 0.413, 0.25], ["O", "8f", 0.1758, 0.3319, 0.8677], ["O", "8f", 0.2214, 0.0973, 0.5368]], "relaxed_in": "r²SCAN", "starting_structure": "a calculated one from the Materials Project", "slab": {"atoms": 72, "thickness_A": 17.1, "surface_cell": {"a": 5.9, "b": 12.62, "gamma": 87.0}}}, "values": {"surface_energy_J_per_m2": 0.62, "ionisation_energy_eV": 3.13, "electron_affinity_eV": -0.98, "ionisation_energy_hse06_eV": 3.74, "electron_affinity_hse06_eV": -1.34, "filled_surface_states_above_valence_top_eV": 0.2, "tensile_surface_stress_averaged_over_directions_N_per_m": 1.4, "outer_atoms_move_out_from_slab_middle_A": {"Ba": -0.12}}, "ground_state": {"method": "r²SCAN", "program": "dft", "energy_above_hull_meV_per_atom": 31, "magnetic_order": "none"}, "notes_on_the_results": {"notes": ["The slab's lowest empty level lies 1.5 eV below the crystal's conduction band. It isn't counted as a state of the face, since it is bound by under 0.7 eV, if at all, and so probably spreads into the vacuum."]}, "run_times": {"this_property": ["The learned potential PET-OMat, first guess at the structure, which DFT may not use (24 atoms): 10 s on 4 vCPUs (Intel Xeon).", "The learned potential PET-OMat, screening and relaxations of candidate slabs, 3 runs (at most 128 atoms): from 68 s (1 face) to 12 min (18 faces) on 16 vCPUs (AMD EPYC), summing to 16 min.", "r²SCAN relaxation in a fixed cell, 2 runs (cell with vacuum, 5 steps): 18 s (24 atoms, 9 k-points) and 58 s (48 atoms, 6 k-points) on 4 vCPUs (Intel Xeon 6975P-C).", "r²SCAN relaxation in a fixed cell (96 atoms, 4 k-points, cell with vacuum, 5 steps): 1.9 min on 16 vCPUs (Intel Xeon).", "r²SCAN single point, 6 runs: from 20 s (24 atoms, 32 k-points) to 3.3 min (96 atoms, 4 k-points, cell with vacuum) on 4 vCPUs (Intel Xeon), summing to 6.7 min.", "r²SCAN relaxation in a fixed cell, 3 runs (cell with vacuum, 6 steps): from 26 s (48 atoms, 9 k-points) to 2.1 min (144 atoms, 4 k-points) on 16 vCPUs (AMD EPYC), summing to 3.1 min.", "r²SCAN single point, 4 runs (cell with vacuum): from 19 s (48 atoms, 16 k-points) to 67 s (144 atoms, 4 k-points) on 16 vCPUs (AMD EPYC), summing to 2.4 min.", "r²SCAN single point, 2 runs (cell with vacuum): 17 s (24 atoms, 6 k-points) and 25 s (48 atoms, 3 k-points) on 4 vCPUs (AMD EPYC).", "r²SCAN single point with band energies, 3 runs (cell with vacuum): from 47 s (48 atoms, 16 k-points, bands at 29 k-points) to 3.8 min (144 atoms, 4 k-points, bands at 12 k-points) on 16 vCPUs (AMD EPYC), summing to 5.7 min.", "r²SCAN single point with band energies, 2 runs (24 atoms, bands at 1 k-point): 12 s (20 k-points) and 16 s (24 k-points) on 4 vCPUs (AMD EPYC).", "HSE06 single point with band energies (24 atoms, 20 k-points, bands at 3 k-points): 21 s on 16 vCPUs (AMD EPYC).", "HSE06 single point, 3 runs (cell with vacuum): from 24 s (24 atoms, 6 k-points) to 2.6 min (96 atoms, 2 k-points) on 16 vCPUs (AMD EPYC), summing to 3.7 min.", "Together these used 9.4 vCPU-hours.", "These runs were for 3 cuts of its faces together."]}}